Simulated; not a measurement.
{"reaction": "[InF]2 → 2 InF", "what": "Splitting the dimer of indium monofluoride, in the gas", "about": "Each species is calculated as one uncharged molecule in vacuum, in its lowest form found, whatever its form in a real solid, liquid or vapour. Molecules are chosen to fill series, and some have never been made.", "series": ["Splitting the dimer of MF, in the gas", "Splitting the dimer of InZ, in the gas"], "method": {"program": "The DFT code, in Gaussian basis sets, with all electrons and scalar relativity (X2C).", "structures": "Shapes, conformers and spins were searched with the learned potential OrbMol-v2. The lowest few of each spin were then relaxed in PBE0-D3(BJ), which also gave the harmonic vibrations. That used x2c-TZVPPall on C and H, and the energies' basis on other atoms.", "energies": "Single points on those structures, each with a search for lower electronic states, in x2c-TZVPPall (quadruple zeta from K on) with added diffuse functions, and with no counterpoise correction. Open shells are unrestricted, and so is a singlet where that lowers it. Each species has the spin that is lowest in ωB97M-V, which is the main method. ωB97M(2) is a double hybrid.", "CCSD(T)": "On restricted Hartree–Fock orbitals, in x2c-TZVPPall, plus MP2's change on going to x2c-QZVPPall with added diffuse functions. Hf to Hg instead have cc-pwCVTZ-PP and cc-pwCVQZ-PP, with core potentials. The valence is correlated, with any shells just under it, and the rest is frozen. It isn't extrapolated to a complete basis.", "thermal_terms": "An ideal gas at 1 bar, of rigid rotors with PBE0-D3(BJ)'s unscaled harmonic vibrations. The entropy of modes under about 100 cm⁻¹ is damped by Grimme's formula. Only one conformer counts, so entropies and free energies of floppy molecules are rough. All the methods share these terms, and the spin–orbit shift.", "charges_and_bond_orders": "Intrinsic charges and spin populations come from the DFT code's own form of intrinsic atomic orbitals, and bond orders are Wiberg–Mayer indices in similar orbitals.", "spin_orbit_coupling": "Its shift is that of self-consistent two-component PBE0, in a triple-zeta basis with spin–orbit core potentials on heavy atoms. A light degenerate radical has its first-order lowering instead, and a free F, Cl or Br atom has its hydride's shift plus that lowering (an atom's from the DFT code's built-in PBE atom)."}, "check_against_measurements": "On 20 measured enthalpies of splitting dimers (halides of Li, Na, K, Al, Ga, In, Sn and Fe, and Al2Me6), ωB97M-V is off by a mean of 5 kJ/mol (3.1%), and passes the marks that were set beforehand. Its changes between like molecules are 14% off, and 28 of the 28 clear ones have the right sign. The other methods' mean errors are PBE0-D3(BJ) 3.7%, r²SCAN-D4 3.7%, ωB97M(2) 2.9%, CCSD(T) 1.5% on 12. CCSD(T)'s leaves out 2 cases with a free Cu atom or opposed spins, withheld by a rule made after this check showed that such values can be far off.", "check_of_the_search": "Of 139 random reactions that were searched again, with 2.5 times the effort and other random starts, 0 of 263 species and 2 of 32 saddles came out over 4 kJ/mol lower. The largest fall in a barrier was 41 kJ/mol (13%). The reaction enthalpies moved by a mean of 0.1 kJ/mol (0.04%). That leaves out 1 whose repeat hadn't ended.", "products_less_reactants": {"enthalpy_at_298_K_kJ_per_mol": {"ωB97M-V": 136.4, "PBE0-D3(BJ)": 128.9, "r²SCAN-D4": 141.0, "ωB97M(2)": 134.2, "CCSD(T)": 134.5}, "agreement": "The 5 values agree on its sign. They span 12 kJ/mol, or 9% of ωB97M-V's.", "its_parts_kJ_per_mol": {"ωB97M-V electronic energy": 138.7, "spin–orbit shift": -0.3, "PBE0-D3(BJ) zero-point energy": -2.5, "heating to 298 K": 0.5}, "PBE0-D3(BJ)_entropy_at_298_K_J_per_mol_K": 136, "ωB97M-V_Gibbs_energy_at_1_bar_kJ_per_mol": {"298 K": 96, "500 K": 68, "700 K": 41}, "D3(BJ)_dispersion's_part_of_PBE0's_value_kJ_per_mol": 5.0}, "ceilings_on_the_rate": {"method": "A rough ceiling, as no path was searched: the equilibrium constant, times the rate at which the two products would rejoin if every collision of hard spheres 5 Å across did so, and at most kT/h. A barrier to rejoining, a change of spin or the need to line up makes the real rate lower, perhaps by powers of ten. It's the forward rate alone, in the high-pressure limit, so a small molecule at a reactor's pressure can be far slower, and a surface far faster. The rates aren't checked against measurements, and an error of 10 kJ/mol changes one 8-fold at 300 °C. The methods share their entropies, whose error can be tenfold too, and isn't in the spread.", "200 °C": {"log10_of_the_rate_per_s": {"ωB97M-V": 1.5, "PBE0-D3(BJ)": 2.3, "r²SCAN-D4": 0.9, "ωB97M(2)": 1.7, "CCSD(T)": 1.7}, "spread_across_methods_in_powers_of_ten": 1.3, "in_ωB97M-V": {"set_by": "the products' parting", "ΔH_kJ_per_mol": 135, "log10_of_the_prefactor_of_exp(−ΔH/RT)_per_s": 16.3}}, "300 °C": {"log10_of_the_rate_per_s": {"ωB97M-V": 4.0, "PBE0-D3(BJ)": 4.7, "r²SCAN-D4": 3.6, "ωB97M(2)": 4.2, "CCSD(T)": 4.2}, "spread_across_methods_in_powers_of_ten": 1.1, "in_ωB97M-V": {"set_by": "the products' parting", "ΔH_kJ_per_mol": 134, "log10_of_the_prefactor_of_exp(−ΔH/RT)_per_s": 16.3}}, "400 °C": {"log10_of_the_rate_per_s": {"ωB97M-V": 5.9, "PBE0-D3(BJ)": 6.4, "r²SCAN-D4": 5.5, "ωB97M(2)": 6.0, "CCSD(T)": 6.0}, "spread_across_methods_in_powers_of_ten": 0.9, "in_ωB97M-V": {"set_by": "the products' parting", "ΔH_kJ_per_mol": 133, "log10_of_the_prefactor_of_exp(−ΔH/RT)_per_s": 16.2}}}, "species": [{"species": "[InF]2", "name": "indium monofluoride dimer", "formula": "F2In2", "spin": "singlet", "starts_relaxed": {"by the learned potential": 48, "by DFT, until clearly higher": 3}, "in_PBE0-D3(BJ)": {"bonds_to_the_centre": [{"ligand": "F", "count": 2, "binds": "bridging", "distances_Å": {"In–F": [2.203, 2.205]}, "sum_of_those_bonds'_orders": 0.72, "ligand's_intrinsic_charge_e": -0.61}], "angles_degrees": {"F–In–F": [73]}, "distance_between_the_centres_Å": 3.532, "bond_order_between_the_centres": 0.15, "centre's_charge_e": {"intrinsic": 0.61, "Bader": 0.82}, "dipole_moment_D": 0.01, "highest_filled_level_eV": -6.69, "orbital_gap_eV": 5.27, "zero_point_energy_kJ_per_mol": 8.7, "entropy_at_298_K_J_per_mol_K": 336, "strongest_harmonic_infrared_bands_[cm⁻¹,km/mol]": [[288, 63], [353, 347]], "atoms_Å": "In 0.000 0.000 0.000; F 0.998 -0.123 1.960; In -0.275 -1.395 3.233; F -1.274 -1.271 1.273"}}, {"species": "InF", "name": "indium monofluoride", "formula": "FIn", "spin": "singlet", "spins_tried": ["singlet", "triplet"], "starts_relaxed": {"by the learned potential": 14, "by DFT, until clearly higher": 2}, "in_PBE0-D3(BJ)": {"bonds_to_the_centre": [{"ligand": "F", "count": 1, "distances_Å": {"In–F": 1.995}, "bond_order": 0.65, "relaxed_force_constant_N_per_m": 265, "ligand's_intrinsic_charge_e": -0.65}], "centre's_charge_e": {"intrinsic": 0.65, "Bader": 0.78}, "dipole_moment_D": 3.24, "highest_filled_level_eV": -7.55, "orbital_gap_eV": 5.92, "zero_point_energy_kJ_per_mol": 3.1, "entropy_at_298_K_J_per_mol_K": 236, "strongest_harmonic_infrared_bands_[cm⁻¹,km/mol]": [[525, 124]], "atoms_Å": "In 0.000 0.000 0.000; F -0.274 -1.754 0.910"}}], "notes_on_the_results": {"remarks": ["The dimer is bridged by 2 F."]}, "run_times": ["search over shapes, conformers and spins, with the learned potential OrbMol-v2, 2 runs (2 to 4 atoms): 10 to 43 s each on 4 vCPUs (AMD EPYC).", "PBE0-D3(BJ) relaxations and vibrations, in the DFT code, 2 runs (2 to 4 atoms): 53 to 195 s each on 4 vCPUs (AMD EPYC).", "single points in four functionals, with PBE0's charges and bond orders, in the DFT code, 2 runs (2 to 4 atoms): 21 to 127 s each on 4 vCPUs (AMD EPYC).", "PBE0 single points without and with spin–orbit coupling, in the DFT code, 2 runs (2 to 4 atoms): 5 to 11 s each on 4 vCPUs (AMD EPYC).", "CCSD(T) in a triple-zeta basis, and MP2 in a quadruple-zeta one, in the DFT code (4 atoms): 22 s on 8 vCPUs (AMD EPYC).", "CCSD(T) in a triple-zeta basis, and MP2 in a quadruple-zeta one, in the DFT code (2 atoms): 6 s on 4 vCPUs (AMD EPYC)."]}